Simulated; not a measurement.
{"formula": "Ag2HgSiTe2Se2", "space_group": "Fmm2", "property": "relaxed structure and formation energy", "method": {"name": "r²SCAN+rVV10", "program": "dft", "known_error": "On compounds with a large volume per atom in our tests, it missed measured formation enthalpies by 0.06 eV per atom and volumes by 1.7% on average. Its competing phases and elements may have used any of our builds. Put on one zero, their energies agreed within 0.13 meV per atom in nine of ten, but about one magnetic run in fifty ended in another state."}, "notes": ["The values with spin–orbit coupling rest on a further run, with no atom moved. All the others leave it out.", "The hull is built from a list of measured and predicted phases of these elements, in the same method. Most of those were relaxed by a learned potential and then loosely by DFT, which in a few left the potential's cell as it was.", "In our tests the cohesive energies of 22 transition metals missed by 0.4 eV per atom on average, and a compound carries its elements' errors in proportion.", "Our list of phases has no other structure of this formula, so none was compared.", "r²SCAN+rVV10 puts Cu's and Ag's filled d levels too high, so such a compound's gap is typically 0.6 to 1.1 eV too narrow, and can close."], "caution": "Some of these results are doubtful; see the notes after them.", "values": {"formation_energy_eV_per_atom": -0.183, "energy_above_hull_meV_per_atom": 77, "cohesive_energy_eV_per_atom": 2.97, "band_gap_eV": 0.14, "gap_is_direct": false, "least_direct_gap_eV": 0.23, "density_g_per_cm3": 6.31, "volume_Å3_per_atom": 28.23, "magnetic_order": "none", "formation_energy_with_spin_orbit_eV_per_atom": -0.181, "band_gap_with_spin_orbit_eV": 0.16, "least_direct_gap_with_spin_orbit_eV": 0.23, "dimensions_of_bonding": 3, "is_polar": true, "nearest_neighbours_Å": {"Si–Se": 2.29, "Si–Te": 2.53, "Ag–Se": 2.61, "Hg–Te": 2.78}, "neighbours": {"Ag": "2 Se at 2.61 Å and 2 Te at 2.76 Å [AgSe₂Te₂ tetrahedron, angles 102 to 114°]", "Hg": "2 Te at 2.78 Å and 2 Se at 2.85 Å [HgTe₂Se₂ tetrahedron, angles 105 to 122°]", "Si": "2 Se at 2.29 Å (112° apart) and 2 Te at 2.53 Å [SiSe₂Te₂ tetrahedron, angles 100 to 112°]", "Te": "1 Si at 2.53 Å, 2 Ag at 2.76 Å and 1 Hg at 2.78 Å", "Se": "1 Si at 2.29 Å, 2 Ag at 2.61 Å and 1 Hg at 2.85 Å"}, "lowest_mixture_of_other_formulas": [{"formula": "Ag2Te", "space_group": "P2_1/c", "share_of_atoms": 0.375, "formation_energy_eV_per_atom": -0.081, "structure_is_from": "the Materials Project"}, {"formula": "SiSe2", "space_group": "P2_1/c", "share_of_atoms": 0.375, "formation_energy_eV_per_atom": -0.504, "structure_is_by_analogy": true}, {"formula": "HgTe", "space_group": "F-43m", "share_of_atoms": 0.25, "formation_energy_eV_per_atom": -0.161, "structure_is_from": "the Materials Project"}], "energy_above_that_mixture_meV_per_atom": 77}, "structure": {"cell": {"a": 8.542, "b": 8.739, "c": 12.099}, "sites": [["Ag", "8b", 0.25, 0.25, 0], ["Hg", "4a", 0, 0, 0.2464], ["Si", "4a", 0, 0, 0.7229], ["Te", "8c", 0, 0.2215, 0.8571], ["Se", "8d", 0.2218, 0, 0.617]], "relaxed_in": "r²SCAN+rVV10", "before_relaxation": {"source": "a calculated one from the Open Quantum Materials Database", "space_group": "Fmm2", "cell": {"a": 8.656, "b": 8.827, "c": 12.267}, "sites": [["Ag", "8b", 0.25, 0.25, 0], ["Hg", "4a", 0, 0, 0.2396], ["Si", "4a", 0, 0, 0.7269], ["Te", "8c", 0, 0.2239, 0.8583], ["Se", "8d", 0.2195, 0, 0.6176]]}}, "notes_on_the_results": {"notes": ["A learned potential took the relaxation's first steps, and DFT finished it. Its relaxation looked for no distortion of lower symmetry, except any that an order of spins or orbitals brings. A separate calculation of its harmonic phonons, in the same method, gave an imaginary mode. That may mean that the crystal would distort at 0 K. These values are for the structure as given.", "With a gap as narrow as this crystal's, r²SCAN+rVV10 can put the wrong valley lowest, as it does in Ge.", "Through its 2 Te and 2 Se, Ag shares corners with 4 Ag (Ag–Te/Se–Ag 101 to 113°), 4 Hg and 4 Si. Through its 2 Te and 2 Se, Hg shares corners with 8 Ag and 4 Si. Through its 2 Te and 2 Se, Si shares corners with 8 Ag and 4 Hg.", "The formation energy is relative to fcc Ag, solid Hg, diamond Si, trigonal Te and trigonal Se.", "The SiSe₂ in the mixture lies 15 meV per atom below a measured form, which is in space group Ibam (COD 2107125).", "No moments survive from a start with parallel spins.", "The band gap is indirect, from the zone-boundary point k = (1, 0, 0) to Γ. The least direct gap lies at the zone-boundary point k = (1, 0, 0). Here k is in the reciprocal axes of the conventional cell.", "Spin–orbit coupling changes the gap by at most a third, and on average narrows the direct gaps by under a third of the least one, so the bands are taken not to be inverted by it."]}, "run_times": {"relaxation_and_ground_state": ["The learned potential PET-MAD, first guess at the structure, which DFT may not use (8 atoms): 24 s on 4 vCPUs (AMD EPYC).", "r²SCAN+rVV10 single point, 6 runs (8 atoms): from 11 s (4×4×4 k-mesh, light settings) to 32 s (180 k-points) on 4 vCPUs (AMD EPYC), summing to 1.8 min.", "r²SCAN+rVV10 relaxation (8 atoms, 75 k-points, 8 steps): 37 s on 4 vCPUs (AMD EPYC).", "r²SCAN+rVV10 single point with band energies (8 atoms, 5×5×5 k-mesh, bands at 115 k-points): 12 s on 16 vCPUs (AMD EPYC).", "r²SCAN+rVV10 single point with band energies (8 atoms, 5×5×5 k-mesh, bands at 8 k-points): 23 s on 4 vCPUs (AMD EPYC).", "r²SCAN+rVV10+SOC single point with band energies, 2 runs (8 atoms, 4×4×4 k-mesh): 16 s (bands at 6 k-points) and 23 s (with a search for the band edges over many further k-points) on 16 vCPUs (AMD EPYC).", "Together these used 26 vCPU-minutes."]}}